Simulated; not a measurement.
{"formula": "ZrRhSb", "space_group": "F-43m", "property": "point defect", "of": {"defect": "Zr vacancy"}, "method": {"name": "r²SCAN supercell at one k-point, searched from several starting structures in PBEsol, corrected for its size, and set against HSE06's band edges", "program": "VASP 6.6.1, with our DFT code for the band edges and the permittivity, and pydefect 0.10.1 for the correction"}, "notes": ["This method has missed carriers that trap themselves on low-spin Co in its oxides, so it may miss one on Rh here, and a level near a band edge may in truth be deeper.", "The remaining notes are on the crystal's structure and ground state.", "The gap in r²SCAN is typically 20 to 30% too narrow, by our tests."], "caution": "Some of these results are doubtful; see the notes after them.", "structure": {"cell": {"a": 6.296}, "sites": [["Zr", "4a", 0, 0, 0], ["Rh", "4c", 0.25, 0.25, 0.25], ["Sb", "4b", 0.5, 0.5, 0.5]], "relaxed_in": "r²SCAN", "starting_structure": "a calculated one from the Materials Project"}, "values": {"host_band_gap_eV": 1.54, "stable_charges": null, "transition_levels": [{"charges": "+1/0", "above_valence_band_eV": null, "below_conduction_band_eV": null}, {"charges": "0/-1", "above_valence_band_eV": null, "below_conduction_band_eV": null}, {"charges": "-1/-2", "above_valence_band_eV": 0.61, "below_conduction_band_eV": 0.92}, {"charges": "-2/-3", "above_valence_band_eV": 0.69, "below_conduction_band_eV": 0.85}, {"charges": "-3/-4", "above_valence_band_eV": 0.79, "below_conduction_band_eV": 0.74}], "formation_energy_with_fermi_level_at_valence_band_top_eV": {"+1": null, "0": null, "-1": 3.1, "-2": 3.71, "-3": 4.41, "-4": 5.2}, "formation_energy_with_fermi_level_in_mid_gap_eV": 2.1, "growth_for_these_energies": {"favours_the_defect": "most", "chemical_potentials_from_elements_at_0_K_eV": {"Zr": -2.37}, "in_equilibrium_with": ["solid RhSb from the Materials Project"]}, "opposite_growth": {"chemical_potentials_from_elements_at_0_K_eV": {"Zr": -0.31}, "in_equilibrium_with": ["solid ZrRh from the Materials Project", "solid Zr₆RhSb₂ (structure by analogy)"], "adds_to_formation_energy_eV": 2.06}, "unpaired_electrons": {"+1": 1, "0": 2, "-1": 3, "-2": 2, "-3": 1, "-4": 0}, "capture_of_a_carrier": {"charge_before": -4, "captures": "hole", "zero_phonon_line_eV": 0.79, "relaxation_energy_eV": 0.12, "mean_phonon_energy_meV": 17, "huang_rhys_factor": null, "classical_barrier_to_nonradiative_capture_eV": null, "emission_peak_if_radiative_eV": 0.67, "emission_width_at_300_K_eV": 0.19}}, "ground_state": {"method": "r²SCAN", "program": "our DFT code", "energy_above_hull_meV_per_atom": 0, "magnetic_order": "none"}, "notes_on_the_results": {"notes": ["Charges from +2 to −4 were calculated, in a supercell of 48 atoms whose images lie 10.9 Å apart. There, at one mean-value k-point, away from Γ, VASP relaxed 17 defect structures with PBEsol, and then, with r²SCAN, the best at each charge that the defect held. A relaxation stops, often at its first step in the second functional, once it is predicted to gain under 4 meV more in the first or 8 meV in the second, and that gain is counted. One that runs out of steps may have up to 50 meV left. The size correction (after Kumagai and Oba) uses a static permittivity of 22.", "Aligned by the mean electrostatic potential, HSE06's valence-band top lies 0.20 eV below r²SCAN's, and its conduction-band bottom 0.01 eV above r²SCAN's, whose gap is 1.32 eV with the supercell's settings. These values leave out spin–orbit coupling, which narrows the ground state's gap by 0.05 eV. Unless it is said below, a deep level stays put while those edges move, so its depth changes by that edge's shift.", "At a charge of 0, with two unpaired electrons and 56% of the atoms' spin on three Rh, its 4 nearest Rh (at first 2.73 Å away) move by under 0.05 Å on average, and its 6 nearest Sb (at first 3.15 Å away) move by under 0.05 Å on average. At a charge of −1, with three unpaired electrons and 58% of the atoms' spin on four Rh, its 4 nearest Rh (at first 2.73 Å away) move by under 0.05 Å on average, and its 6 nearest Sb (at first 3.15 Å away) move by under 0.05 Å on average. At a charge of +1, with one unpaired electron and 37% of the atoms' spin on one Rh, its 4 nearest Rh (at first 2.73 Å away) move about 0.05 Å inwards, and its 6 nearest Sb (at first 3.15 Å away) move by under 0.05 Å on average. At a charge of +2, its 4 nearest Rh (at first 2.73 Å away) move about 0.1 Å inwards, and its 6 nearest Sb (at first 3.15 Å away) move about 0.05 Å outwards. At a charge of −2, with two unpaired electrons and 47% of the atoms' spin on three Rh, its 4 nearest Rh (at first 2.73 Å away) move about 0.1 Å outwards, and its 6 nearest Sb (at first 3.15 Å away) move about 0.05 Å inwards.", "At a charge of −4 the defect can capture a hole from the valence-band top, which frees 0.79 eV. The atoms then move, by 1.9 amu^½ Å in mass-weighted distance, and give 0.12 eV to phonons, so the emission peaks at 0.67 eV. Of that relaxation, 0.03 eV is the correction for the cell's size, mostly for the ions' polarisation beyond it. The motion and its forces are only those within the cell. By the forces that set off that motion, the phonons' mean energy is 17 meV. That makes the band 0.10 eV wide at half its height in the cold, and 0.19 eV at 300 K. The classical barrier to capture and the Huang–Rhys factor are too sensitive to the small forces that were left on the initial structure to be given. Any error in HSE06's gap passes into these energies. Stiff modes rule the phonons' mean energy, so a Huang–Rhys factor made from it would be a lower bound. In our tests in GaN, this method's emission peaks were 0.15 to 0.9 eV too low.", "This method gives each carrier all of its band edge's move from r²SCAN to HSE06, or none of it, though a carrier may really take a part. Carriers that several atoms near the defect share are given none, which may leave the calculated state too low at a charge of +2, +1, 0, −1, −2 and −3. So the energy at a charge of +2, +1 or 0 turns on that, and isn't settled. That leaves the list of stable charges and the levels (+2/+1), (+1/0) and (0/−1) unsettled.", "The energy at a charge of +2 turns on whether one of its orbitals shifts with a band edge from r²SCAN to HSE06, so neither that nor its levels are settled. Whether a charge more positive than +1 is stable isn't known, since that turns on an energy that this method can't give.", "These numbers aren't settled, and are only for information. The charges that came out stable are +2, +1, 0, −1, −2, −3 and −4. With the Fermi level at the valence-band top, the formation energy came out at 2.21 eV at a charge of +2, 2.39 eV at +1 and 2.70 eV at 0. Counted from the valence-band top, the runs put the level (+2/+1) at 0.19 eV, the level (+1/0) at 0.30 eV and the level (0/−1) at 0.40 eV.", "With the Fermi level less than 0.24 eV below the conduction-band bottom its energy is below zero, so it would form until it had pushed the Fermi level back.", "The size correction reaches 2.6 eV, so the energy at a charge of −3 and −4 is less sure. The charges −2 and −3 are stable by 0.05 eV at most, which is within this method's error, so they may not all be stable. Its structure at a charge of −3 and −4 isn't described here, and may differ by bonds that are broken or made. Each charge's spin was chosen at a k-point that splits degenerate levels, and in PBEsol unless another came close there, so a higher one may be the true one."], "on_the_method": {"known_error": "This sort of defect wasn't checked systematically, but donors' levels deeper than 0.1 eV were 0.4 eV from measured ones on average, and anion vacancies' 0.6 eV; formation energies were 0.5 eV off for Schottky and Frenkel pairs, nearly all in halides, and a like calculation of neutral oxygen vacancies was 0.8 eV off."}}, "run_times": {"this_property": ["Our DFT code, r²SCAN single point (3 atoms, 5×5×5 k-mesh): 5 s on 4 vCPUs (Intel Xeon).", "Our DFT code, HSE06 single point with band energies (3 atoms, 6×6×6 k-mesh, bands at 3 k-points): 20 s on 16 vCPUs (Intel Xeon).", "Our DFT code, r²SCAN single point with band energies (3 atoms, 7×7×7 k-mesh, bands at 4 k-points): 7 s on 4 vCPUs (Intel Xeon).", "Our DFT code, r²SCAN DFPT Γ-point phonons, permittivity and Born charges with their ground state (3 atoms, 6×6×6 k-mesh, further k-points of its own for the field's response): 19 s on 4 vCPUs (AMD EPYC).", "pydefect, finite-size charge corrections, 22 runs: 2 to 3 s each on 4 vCPUs, summing to 52 s.", "Its runs, timed or not, include those on the perfect crystal, and any on an element, but not those behind its hull of competing phases."]}}